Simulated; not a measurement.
{"what": "the Si 2p and O 1s XPS lines at a defect", "defect": "a vacancy of O", "place": "3.0 Å into the amorphous SiO₂ from interface 2, amorphous Al₂O₃ over amorphous SiO₂", "stack": "amorphous Al₂O₃ on amorphous SiO₂", "series": ["XPS lines: the O vacancy in a stack of amorphous Al₂O₃ on amorphous SiO₂, by its depth at interface 2, amorphous Al₂O₃ over amorphous SiO₂"], "model": "The clean cell has 235 atoms and is 11.0 × 11.0 Å in the plane. It repeats 11 Å of amorphous Al₂O₃ and 13 Å of amorphous SiO₂, with no vacuum. The periodic stack has 11 Å of amorphous Al₂O₃ and 13 Å of amorphous SiO₂, with two abrupt interfaces and no hydrogen. Both glasses were melted and quenched together, with walls to keep their cations from mixing, on the learned potential NEP89, and then annealed on the learned potential PET-MAD, while a restraint kept the layers from polarising along the normal. This one was chosen from 8 that r²SCAN relaxed, by their energies, gaps, built-in fields and odd coordinations. r²SCAN aged it by keeping whichever of 140 local disturbances lowered it, and relaxed its atoms and its period at a fixed area. It is one model of many possible local structures.", "method": "XPS binding energies by ΔSCF in VASP 6.6.1, with plane waves to 420 eV and PAW potentials, in the screened hybrid HSE06, the meta-GGA r²SCAN and the GGA PBEsol, each self-consistent. A binding energy is the total energy with one core electron taken from one atom, less the ground state's, with the atoms held. The valence electrons relax about the hole. The hole is spherical and has no spin, and the other core electrons are frozen, so there are no multiplets, spin–orbit splittings, satellites or widths. The structures were relaxed beforehand in our DFT code's HSE06. The runs have the one k-point (¼, ¼, ¼). The electron leaves the cell, and the hole's periodic images are removed by this study's own solution of Komsa and Pasquarello's model, with the layers' calculated optical permittivities. That leaves a lone hole at its nearest interface, with the thick layer on each side going on for ever, and with any layer of under 8.5 Å between them as it is. No layer has free carriers. The defect has the lowest form that a search found near its site, from starts that were built by rule or proposed by learned potentials. It's named as it was built, and its bonds show what it became. Only a few of the added and near atoms have a hole. Most near ones were picked for a bond to an added atom or for the largest change of their potential in our DFT code, so they aren't typical. Each charge has the spin that a search for lower electronic states found in our DFT code, and keeps it with the hole. Of the charges that stayed at the defect, those given are up to three that HSE06 has lowest as the Fermi level crosses the gap of amorphous Al₂O₃, with the one at its top, and the neutral one of a bare O vacancy. None under −4 was tried, and those over +4 only for some impurities and added protons. The defect's own images are removed by that model too, with static permittivities, and its cell is lined up with the clean stack at the far atoms. The PAW files are Al_GW, O and Si_GW. VASP's warning from BRMIX comes once, as a charged cell's run starts from neutral atoms' densities, and is harmless there. Where mixing didn't settle, a run went on by direct minimisation, and any error from FEXCP is that first try's.", "known_errors": "Against measurements, this study's HSE06 values (r²SCAN's at metals) were off on average by 0.32 eV (28.4%) in 55 shifts of atoms at interfaces or defects (with the right sign in 50 of the 51 of 0.3 eV or more), 0.33 eV (12.1%) in 16 shifts between layers (with the right sign in 16 of the 16 of 0.3 eV or more) and 0.42 eV (42% of a typical shift of 1 eV) in 38 lines counted from another element's or from a metal's Fermi level. Our marks are 25% with nine right signs in ten for each of the first two groups, and 0.5 eV for the third. By those, the first misses. Without GeO₂'s values, whose miss led us to change Ge's PAW file, the first group was 0.29 eV (26.6%) off, and the first misses. 49 more measured values have no calculated one. A measured peak's assignment to a bonding is itself often inferred, and some were measured on another shell, as Ga's and Ge's 3d. Of the shifts in the first two groups, Si's 36 were 0.20 eV (10.8%) off; O's 12 were 0.50 eV (32.1%) off. As a test of the frozen core, HSE06's shifts between gas molecules were set against all-electron ΔSCF in PySCF: Si 2p was, on average over 5 shifts, 0.26 eV (12%) too large; O 1s was, on average over 15 shifts, 0.02 eV (1%) off. In r²SCAN, a cell of twice the area moved six shifts in three clean stacks by up to 0.04 eV (4% of a shift of 1 eV), and a 4 × 4 mesh of k-points by up to 0.01. A shift between two layers includes this model's interface dipole. Its error can only be judged from the band offsets, which have the functional's own error too. Over this study's defects the size checks average 0.02, 0.03 and 0.07 eV at charges 0, ±1 and ±2 (about 9, 3 and 6% of the initial-state changes), though far-reaching forms have none. At ±3 and ±4, where few have one, the correction for the defect's images averages 0.4 eV (25%). No higher charge has one, so those are the least sure. ", "notes": ["A hole and its periodic images can pull an empty level under the filled ones, and the lowest state then has electrons in that level, which sudden photoemission need not put there. Where that happened or was likely, or the run didn't settle, the value is instead that of the state which direct minimisation reaches from the ground state's orbitals, with no empty bands, of which VASP warns. That is so in PBEsol for Si151 in charge +2."], "conventions": "A shift is positive where the binding energy is higher, and counts from a layer's mean line in the clean stack: Si 2p from that of the amorphous SiO₂ and O 1s from that of the amorphous Al₂O₃. A mean line is that of the layer's regular inner atoms, with their mean initial state and the mean screening of up to three of them. A shift's initial-state part is that of the core's Kohn–Sham level in the ground state, and its final-state part is the rest, which comes from how the hole is screened. Each binding energy is calculated as a difference from the same line in a gas, and put on an absolute scale by the measured Si 2p at 107.3 eV in SiH₄ (as given in Ozaki, arXiv:1607.05544, 2016) and O 1s at 539.9 eV in H₂O (as given in Huang, J. Chem. Theory Comput., 20, 7990, 2024). A shift uses no measured value. The valence edge of amorphous Al₂O₃ is its bulk's, at the layer's middle in the clean stack, in each functional's own bands, and a crystal's includes spin–orbit coupling. Its distance from this cell's last filled level is our DFT code's, with r²SCAN's for PBEsol. A measurement from the Fermi level is higher by that level's height over the edge. An IAO charge is an atom's charge in our DFT code's intrinsic atomic orbitals, in HSE06, without the hole. Atoms keep their numbers in the clean stack. A depth counts from the plane that divides two layers, which an interface's own atoms can lie on either side of. Interface 1 is amorphous Al₂O₃ under amorphous SiO₂. Interface 2 is amorphous Al₂O₃ over amorphous SiO₂. Added atoms follow the last. A change is an atom's binding energy with the defect, less its own in the clean stack. Places in Å count from the defect's centre, with z across the layers. In the model of the images the defect is three Gaussian charges of either sign, at that centre and 4 Å above and below it, which add up to its own and are fitted to the far atoms' levels.", "mean_lines_of_the_clean_stack": [{"line": "O 1s", "layer": "amorphous Al₂O₃", "inner_atoms": 36, "of_which_a_hole_counts_in_the_mean": 3, "shift_eV": "the zero", "O 1s binding energy from the valence edge of amorphous Al₂O₃, eV": {"HSE06": 528.57, "r²SCAN": 529.46, "PBEsol": 529.8}, "standard_deviation_of_their_initial_state_shifts_in_PBEsol_eV": 0.51, "slope_of_the_layer's_initial_state_shifts_along_z_in_PBEsol_eV_per_nm": -0.09, "part of the line that is screening by the other layers, in the continuum model, eV": 0.03}, {"line": "Si 2p", "layer": "amorphous SiO₂", "inner_atoms": 17, "of_which_a_hole_counts_in_the_mean": 3, "shift_eV": "the zero", "Si 2p binding energy from the valence edge of amorphous Al₂O₃, eV": {"HSE06": 100.19, "r²SCAN": 101.01, "PBEsol": 101.13}, "standard_deviation_of_their_initial_state_shifts_in_PBEsol_eV": 0.2, "slope_of_the_layer's_initial_state_shifts_along_z_in_PBEsol_eV_per_nm": -0.02, "part of the line that is screening by the other layers, in the continuum model, eV": -0.04}, {"line": "O 1s", "layer": "amorphous SiO₂", "inner_atoms": 33, "of_which_a_hole_counts_in_the_mean": 3, "shift_eV": {"HSE06": 0.68, "r²SCAN": 0.68, "PBEsol": 0.68}, "O 1s binding energy from the valence edge of amorphous Al₂O₃, eV": {"HSE06": 529.25, "r²SCAN": 530.14, "PBEsol": 530.48}, "standard_deviation_of_their_initial_state_shifts_in_PBEsol_eV": 0.16, "slope_of_the_layer's_initial_state_shifts_along_z_in_PBEsol_eV_per_nm": -0.02, "part of the line that is screening by the other layers, in the continuum model, eV": -0.04}], "the_same_atoms_in_the_clean_stack": [{"atom": "Si151", "place": "4.1 Å into the amorphous SiO₂ from interface 2", "bonds_angstrom": {"O69": 1.591, "O193": 1.611, "O184": 1.619, "O233": 1.63}, "iao_charge": 1.85, "Si 2p shift, eV": {"HSE06": -0.13, "r²SCAN": -0.12, "PBEsol": -0.13}, "parts_of_PBEsol's_shift_eV": {"initial_state": -0.07, "final_state": -0.06}}, {"atom": "Si144", "place": "1.7 Å into the amorphous SiO₂ from interface 2", "bonds_angstrom": {"O69": 1.604, "O101": 1.615, "O84": 1.616, "O209": 1.623}, "iao_charge": 1.82, "Si 2p shift, eV": {"HSE06": -0.75, "r²SCAN": -0.74, "PBEsol": -0.72}, "parts_of_PBEsol's_shift_eV": {"initial_state": -0.59, "final_state": -0.13}}, {"atom": "O225", "place": "2.8 Å into the amorphous SiO₂ from interface 2", "bonds_angstrom": {"Si141": 1.609, "Si159": 1.623}, "bond_angles_degrees": [123], "iao_charge": -0.92, "O 1s shift, eV": {"HSE06": 0.57, "r²SCAN": 0.57, "PBEsol": 0.54}, "parts_of_PBEsol's_shift_eV": {"initial_state": 0.0, "final_state": 0.54}}], "with_the_defect": [{"charge": "+2", "net_spin_moment_mu_B": 0, "Fermi levels at which our DFT code's HSE06 has it lowest of the charges that stayed at the defect, in eV over the valence edge of amorphous Al₂O₃ where that layer comes nearest, in a gap of 5.44 eV": [0.0, 2.26], "place": "2.9 Å into the amorphous SiO₂ from interface 2", "new_bonds_angstrom": {"Si144–O190": 1.77, "Si151–O225": 1.81}, "atoms_with_a_hole": [{"atom": "Si151", "which": "2.4 Å from the defect's centre", "place": "4.5 Å into the amorphous SiO₂ from interface 2", "bonds_angstrom": {"O184": 1.576, "O233": 1.586, "O193": 1.65, "O225": 1.811}, "iao_charge": 1.85, "Si 2p shift, eV": {"HSE06": 2.45, "r²SCAN": 2.39, "PBEsol": 2.29}, "parts_of_PBEsol's_shift_eV": {"initial_state": 2.4, "final_state": -0.11}, "change_eV": {"HSE06": 2.58, "r²SCAN": 2.51, "PBEsol": 2.42}, "parts_of_PBEsol's_change_eV": {"initial_state": 2.47, "final_state": -0.05}}, {"atom": "Si144", "which": "2.7 Å from the defect's centre", "place": "1.2 Å into the amorphous SiO₂ from interface 2", "bonds_angstrom": {"O84": 1.563, "O101": 1.569, "O209": 1.638, "O190": 1.767}, "iao_charge": 1.82, "Si 2p shift, eV": {"HSE06": 1.2, "r²SCAN": 1.18, "PBEsol": 1.12}, "parts_of_PBEsol's_shift_eV": {"initial_state": 1.23, "final_state": -0.11}, "change_eV": {"HSE06": 1.95, "r²SCAN": 1.92, "PBEsol": 1.83}, "parts_of_PBEsol's_change_eV": {"initial_state": 1.82, "final_state": 0.01}}, {"atom": "O225", "which": "3.6 Å from the defect's centre", "place": "3.6 Å into the amorphous SiO₂ from interface 2", "bonds_angstrom": {"Si141": 1.695, "Si159": 1.761, "Si151": 1.811}, "bond_angles_degrees": [84, 124, 139], "iao_charge": -0.85, "O 1s shift, eV": {"HSE06": 3.75, "r²SCAN": 3.7, "PBEsol": 3.58}, "parts_of_PBEsol's_shift_eV": {"initial_state": 3.25, "final_state": 0.33}, "change_eV": {"HSE06": 3.18, "r²SCAN": 3.13, "PBEsol": 3.04}, "parts_of_PBEsol's_change_eV": {"initial_state": 3.26, "final_state": -0.22}}], "near_atoms_angstrom": {"O193": [-1.5, -1.74, -0.42], "Si151": [-0.28, -1.89, -1.51], "O233": [1.22, -1.4, -1.73], "O209": [-0.72, 2.51, 0.42], "Si144": [0.1, 2.05, 1.76], "O101": [1.59, 1.55, 1.7], "O182": [2.36, 1.3, -0.96], "O84": [-0.77, 1.26, 2.8], "O63": [3.35, -0.61, 0.61], "O225": [-0.08, -3.5, -0.7], "O184": [-1.06, -1.84, -2.88], "O174": [0.81, 2.09, -2.97], "Si139": [3.69, 0.71, -0.25], "Si159": [-1.8, -3.36, -0.39], "Si134": [2.24, 2.23, -2.29], "O68": [-2.95, -0.53, 2.56], "Si145": [1.93, -1.43, -3.26]}, "PBEsol's initial-state changes of the near atoms' lines, with no hole, eV": {"O193 1s": 2.16, "Si151 2p": 2.47, "O233 1s": 1.99, "O209 1s": 2.21, "Si144 2p": 1.82, "O101 1s": 1.69, "O182 1s": 0.95, "O84 1s": 1.42, "O63 1s": 0.82, "O225 1s": 3.26, "O184 1s": 1.67, "O174 1s": 0.98, "Si139 2p": 0.74, "Si159 2p": 2.35, "Si134 2p": 1.05, "O68 1s": 0.7, "Si145 2p": 1.38}}, {"charge": "0", "net_spin_moment_mu_B": 0, "Fermi levels at which our DFT code's HSE06 has it lowest of the charges that stayed at the defect, in eV over the valence edge of amorphous Al₂O₃ where that layer comes nearest, in a gap of 5.44 eV": [2.28, 5.44], "place": "2.9 Å into the amorphous SiO₂ from interface 2", "new_bonds_angstrom": {"Al3–O74": 2.11, "Si144–Si151": 2.5}, "broken_bonds_angstrom": {"Al37–O197": 2.89}, "atoms_with_a_hole": [{"atom": "Si151", "which": "1.2 Å from the defect's centre", "place": "3.8 Å into the amorphous SiO₂ from interface 2", "bonds_angstrom": {"O193": 1.634, "O233": 1.644, "O184": 1.647, "Si144": 2.504}, "iao_charge": 1.41, "Si 2p shift, eV": {"HSE06": -0.58, "r²SCAN": -0.64, "PBEsol": -0.54}, "parts_of_PBEsol's_shift_eV": {"initial_state": 0.06, "final_state": -0.6}, "change_eV": {"HSE06": -0.46, "r²SCAN": -0.51, "PBEsol": -0.42}, "parts_of_PBEsol's_change_eV": {"initial_state": 0.13, "final_state": -0.55}}, {"atom": "Si144", "which": "1.3 Å from the defect's centre", "place": "1.9 Å into the amorphous SiO₂ from interface 2", "bonds_angstrom": {"O84": 1.638, "O209": 1.639, "O101": 1.641, "Si151": 2.504}, "iao_charge": 1.38, "Si 2p shift, eV": {"HSE06": -1.07, "r²SCAN": -1.12, "PBEsol": -1.01}, "parts_of_PBEsol's_shift_eV": {"initial_state": -0.36, "final_state": -0.65}, "change_eV": {"HSE06": -0.32, "r²SCAN": -0.37, "PBEsol": -0.29}, "parts_of_PBEsol's_change_eV": {"initial_state": 0.23, "final_state": -0.52}}, {"atom": "O225", "which": "4.2 Å from the defect's centre", "place": "2.8 Å into the amorphous SiO₂ from interface 2", "bonds_angstrom": {"Si141": 1.603, "Si159": 1.617}, "bond_angles_degrees": [125], "iao_charge": -0.92, "O 1s shift, eV": {"HSE06": 0.57, "r²SCAN": 0.56, "PBEsol": 0.54}, "parts_of_PBEsol's_shift_eV": {"initial_state": -0.01, "final_state": 0.55}, "change_eV": {"HSE06": -0.01, "r²SCAN": -0.01, "PBEsol": 0.0}, "parts_of_PBEsol's_change_eV": {"initial_state": -0.01, "final_state": 0.01}}], "near_atoms_angstrom": {"Si151": [-0.29, -0.88, -0.82], "Si144": [-0.03, 0.79, 1.02], "O233": [1.17, -1.32, -1.45], "O209": [-0.99, 2.01, 0.51], "O193": [-1.11, -2.05, -0.03], "O101": [1.46, 1.33, 1.44], "O184": [-1.25, -0.7, -2.15], "O84": [-0.63, 0.4, 2.5], "O182": [2.35, 1.24, -1.07], "O63": [3.44, -0.62, 0.59], "Si139": [3.67, 0.68, -0.31], "Si154": [-0.86, 3.49, 1.14], "Si145": [1.87, -1.49, -2.92], "O174": [0.8, 2.28, -2.93], "Si159": [-1.23, -3.65, -0.11], "Si134": [2.3, 2.16, -2.41], "O68": [-3.09, -0.62, 2.47], "O225": [0.28, -4.17, 0.11]}, "PBEsol's initial-state changes of the near atoms' lines, with no hole, eV": {"Si151 2p": 0.13, "Si144 2p": 0.23, "O233 1s": 0.03, "O209 1s": 0.36, "O193 1s": 0.23, "O101 1s": 0.29, "O184 1s": 0.06, "O84 1s": 0.12, "O182 1s": 0.02, "O63 1s": -0.15, "Si139 2p": -0.08, "Si154 2p": 0.4, "Si145 2p": 0.11, "O174 1s": 0.04, "Si159 2p": 0.2, "Si134 2p": 0.0, "O68 1s": -0.04}}], "agreement_of_the_functionals_on_the_changes": {"margin": 0.1, "all methods": {"on_each_atom's_sign": {"agree": 5, "disagree": 0, "too_close_to_tell": 1}, "on_each_pair's_order": {"agree": 15, "disagree": 0}}, "r²SCAN against HSE06": {"on_each_atom's_sign": {"agree": 5, "disagree": 0, "too_close_to_tell": 1}, "on_each_pair's_order": {"agree": 15, "disagree": 0}, "mean_difference": -0.0417, "mean_absolute_difference_as_percent_of_the_mean_size": 2.9, "mean_absolute_difference_in_changes_between_atoms_as_percent_of_their_mean_size": 1.4}, "PBEsol against HSE06": {"on_each_atom's_sign": {"agree": 5, "disagree": 0, "too_close_to_tell": 1}, "on_each_pair's_order": {"agree": 15, "disagree": 0}, "mean_difference": -0.0567, "mean_absolute_difference_as_percent_of_the_mean_size": 5.9, "mean_absolute_difference_in_changes_between_atoms_as_percent_of_their_mean_size": 5.7}}, "median minutes for one hole on 32 CPUs, with each functional starting from the last one's orbitals": {"PBEsol": 2.8, "r²SCAN": 3.0, "HSE06": 12.7}, "run_times": ["single points of the ground state in VASP, in PBEsol, then r²SCAN, then HSE06, 3 runs (234 to 235 atoms): 1,333 to 2,042 s each on 32 vCPUs (AMD EPYC, Intel Xeon).", "single points with a core hole in VASP, in PBEsol, then r²SCAN, then HSE06, 18 runs (234 to 235 atoms): 762 to 1,339 s each on 32 vCPUs (AMD EPYC, Intel Xeon).", "single points with a core hole and no empty bands in VASP, from PBEsol's ground state, in PBEsol (234 atoms): 259 s on 32 vCPUs (AMD EPYC)."]}